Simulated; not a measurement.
{"series": "A radical breaks one of a surface atom's bonds (the surface: amorphous SiO₂ with 4.1 F per nm²; the site: 2; the bond: to *O (a back bond); the atom's end groups: F₂; the atom's bonds to the solid: 2; the atom that the radical attacks: the reacting one)", "what_changes": "the etchant", "about": "These values are gathered from the members' own records, and the series may have further members that aren't given here. A pair of members is compared in the methods that have both. The methods disagree on it if two put it in opposite orders, each by more than any stated margin, and it's otherwise too close to tell if one is within that margin. Signs are counted likewise. A percentage is null where the mean size is within the margin. Agreement between methods doesn't show that they're right.", "quantities": [{"quantity": "the barrier from the lowest earlier minimum on the surface to the saddle, in eV", "methods_and_checks": ["Plane-wave PAW DFT on slabs in VASP 6.6.1, with no zero-point terms. A learned potential proposed the structures, r²SCAN+rVV10 converged them, and any other method is a single point on those. For five abstractions of H from silanes and germane by H or Br atoms in the gas, whose measured activation energies are 0.03 to 0.22 eV, r²SCAN+rVV10 and HSE06-D3(BJ) gave no barrier, and CCSD(T) on r²SCAN+rVV10's paths was 67% too low, so all missed our mark. The highest step of one atom's removal didn't predict the measured activation energies of eight whole etches of Si and SiO₂, and missed our mark. Three of those, all by halogens or their atoms, had a stage for which no path to a stable product was found, and the other five were off by 0.8 eV on average (about 80%). These checks, and any counts of repeated searches, are from calculations in our DFT code, another code. The quickest 26 of 28 steps that were searched afresh in both codes had the same sort of outcome, though in one a search found only a part of the path. Their r²SCAN+rVV10 barriers and other energies differed by a mean 0.018 eV (under 2%), and by at most 0.05 eV but for two reaction energies (0.13 and 0.28 eV), whose searches probably found different products. The other 2 weren't compared. RPBE has no dispersion term, so can put a state that dispersion binds, as it does a large adsorbed molecule, far too high. The methods' agreement is therefore also counted without it. A value “on a cluster” is a hybrid's on the slab, corrected to the named method on a cluster that is cut from it, and so isn't independent of that hybrid's."], "members": [{"member": "CF₃", "note": "Its own record lists a doubt.", "r²SCAN+rVV10": 2.87, "HSE06-D3(BJ)": 2.95, "rev-vdW-DF2": 2.63, "RPBE": 2.52, "ωB97M-V on a cluster": 2.88}, {"member": "H", "note": "Its own record lists a doubt.", "r²SCAN+rVV10": 2.38, "CCSD(T) on a cluster": 2.89, "HSE06-D3(BJ)": 2.63, "rev-vdW-DF2": 2.03, "RPBE": 2.0, "ωB97M-V on a cluster": 2.68}], "agreement": {"margin": 0.03, "all methods but RPBE and ωB97M-V on a cluster and CCSD(T) on a cluster": {"on_each_member's_sign": {"agree": 2, "disagree": 0}, "on_each_pair's_order": {"agree": 1, "disagree": 0}}, "all methods": {"on_each_member's_sign": {"agree": 2, "disagree": 0}, "on_each_pair's_order": {"agree": 1, "disagree": 0}}, "HSE06-D3(BJ) against r²SCAN+rVV10": {"on_each_member's_sign": {"agree": 2, "disagree": 0}, "on_each_pair's_order": {"agree": 1, "disagree": 0}, "mean_difference": 0.165, "mean_absolute_difference_as_percent_of_the_mean_size": 6.3, "mean_absolute_difference_in_changes_between_members_as_percent_of_their_mean_size": 34.7}, "rev-vdW-DF2 against r²SCAN+rVV10": {"on_each_member's_sign": {"agree": 2, "disagree": 0}, "on_each_pair's_order": {"agree": 1, "disagree": 0}, "mean_difference": -0.295, "mean_absolute_difference_as_percent_of_the_mean_size": 11.2, "mean_absolute_difference_in_changes_between_members_as_percent_of_their_mean_size": 22.4}, "RPBE against r²SCAN+rVV10": {"on_each_member's_sign": {"agree": 2, "disagree": 0}, "on_each_pair's_order": {"agree": 1, "disagree": 0}, "mean_difference": -0.365, "mean_absolute_difference_as_percent_of_the_mean_size": 13.9, "mean_absolute_difference_in_changes_between_members_as_percent_of_their_mean_size": 6.1}, "ωB97M-V on a cluster against r²SCAN+rVV10": {"on_each_member's_sign": {"agree": 2, "disagree": 0}, "on_each_pair's_order": {"agree": 1, "disagree": 0}, "mean_difference": 0.155, "mean_absolute_difference_as_percent_of_the_mean_size": 5.9, "mean_absolute_difference_in_changes_between_members_as_percent_of_their_mean_size": 59.2}}}, {"quantity": "the largest rise on the whole way from the reactants to the products, any desorption included, in eV", "methods_and_checks": ["Plane-wave PAW DFT on slabs in VASP 6.6.1, with no zero-point terms. A learned potential proposed the structures, r²SCAN+rVV10 converged them, and any other method is a single point on those. For five abstractions of H from silanes and germane by H or Br atoms in the gas, whose measured activation energies are 0.03 to 0.22 eV, r²SCAN+rVV10 and HSE06-D3(BJ) gave no barrier, and CCSD(T) on r²SCAN+rVV10's paths was 67% too low, so all missed our mark. The highest step of one atom's removal didn't predict the measured activation energies of eight whole etches of Si and SiO₂, and missed our mark. Three of those, all by halogens or their atoms, had a stage for which no path to a stable product was found, and the other five were off by 0.8 eV on average (about 80%). These checks, and any counts of repeated searches, are from calculations in our DFT code, another code. The quickest 26 of 28 steps that were searched afresh in both codes had the same sort of outcome, though in one a search found only a part of the path. Their r²SCAN+rVV10 barriers and other energies differed by a mean 0.018 eV (under 2%), and by at most 0.05 eV but for two reaction energies (0.13 and 0.28 eV), whose searches probably found different products. The other 2 weren't compared. RPBE has no dispersion term, so can put a state that dispersion binds, as it does a large adsorbed molecule, far too high. The methods' agreement is therefore also counted without it. A value “on a cluster” is a hybrid's on the slab, corrected to the named method on a cluster that is cut from it, and so isn't independent of that hybrid's."], "members": [{"member": "CF₃", "note": "Its own record lists a doubt.", "r²SCAN+rVV10": 2.87, "HSE06-D3(BJ)": 2.95, "rev-vdW-DF2": 2.68, "RPBE": 2.9, "ωB97M-V on a cluster": 2.88}, {"member": "H", "note": "Its own record lists a doubt.", "r²SCAN+rVV10": 2.38, "CCSD(T) on a cluster": 2.89, "HSE06-D3(BJ)": 2.63, "rev-vdW-DF2": 2.03, "RPBE": 2.11, "ωB97M-V on a cluster": 2.68}], "agreement": {"margin": 0.03, "all methods but RPBE and ωB97M-V on a cluster and CCSD(T) on a cluster": {"on_each_member's_sign": {"agree": 2, "disagree": 0}, "on_each_pair's_order": {"agree": 1, "disagree": 0}}, "all methods": {"on_each_member's_sign": {"agree": 2, "disagree": 0}, "on_each_pair's_order": {"agree": 1, "disagree": 0}}, "HSE06-D3(BJ) against r²SCAN+rVV10": {"on_each_member's_sign": {"agree": 2, "disagree": 0}, "on_each_pair's_order": {"agree": 1, "disagree": 0}, "mean_difference": 0.165, "mean_absolute_difference_as_percent_of_the_mean_size": 6.3, "mean_absolute_difference_in_changes_between_members_as_percent_of_their_mean_size": 34.7}, "rev-vdW-DF2 against r²SCAN+rVV10": {"on_each_member's_sign": {"agree": 2, "disagree": 0}, "on_each_pair's_order": {"agree": 1, "disagree": 0}, "mean_difference": -0.27, "mean_absolute_difference_as_percent_of_the_mean_size": 10.3, "mean_absolute_difference_in_changes_between_members_as_percent_of_their_mean_size": 32.7}, "RPBE against r²SCAN+rVV10": {"on_each_member's_sign": {"agree": 2, "disagree": 0}, "on_each_pair's_order": {"agree": 1, "disagree": 0}, "mean_difference": -0.12, "mean_absolute_difference_as_percent_of_the_mean_size": 5.7, "mean_absolute_difference_in_changes_between_members_as_percent_of_their_mean_size": 61.2}, "ωB97M-V on a cluster against r²SCAN+rVV10": {"on_each_member's_sign": {"agree": 2, "disagree": 0}, "on_each_pair's_order": {"agree": 1, "disagree": 0}, "mean_difference": 0.155, "mean_absolute_difference_as_percent_of_the_mean_size": 5.9, "mean_absolute_difference_in_changes_between_members_as_percent_of_their_mean_size": 59.2}}}, {"quantity": "the saddle's energy from the gas, in eV", "methods_and_checks": ["Plane-wave PAW DFT on slabs in VASP 6.6.1, with no zero-point terms. A learned potential proposed the structures, r²SCAN+rVV10 converged them, and any other method is a single point on those. For five abstractions of H from silanes and germane by H or Br atoms in the gas, whose measured activation energies are 0.03 to 0.22 eV, r²SCAN+rVV10 and HSE06-D3(BJ) gave no barrier, and CCSD(T) on r²SCAN+rVV10's paths was 67% too low, so all missed our mark. The highest step of one atom's removal didn't predict the measured activation energies of eight whole etches of Si and SiO₂, and missed our mark. Three of those, all by halogens or their atoms, had a stage for which no path to a stable product was found, and the other five were off by 0.8 eV on average (about 80%). These checks, and any counts of repeated searches, are from calculations in our DFT code, another code. The quickest 26 of 28 steps that were searched afresh in both codes had the same sort of outcome, though in one a search found only a part of the path. Their r²SCAN+rVV10 barriers and other energies differed by a mean 0.018 eV (under 2%), and by at most 0.05 eV but for two reaction energies (0.13 and 0.28 eV), whose searches probably found different products. The other 2 weren't compared. RPBE has no dispersion term, so can put a state that dispersion binds, as it does a large adsorbed molecule, far too high. The methods' agreement is therefore also counted without it. A value “on a cluster” is a hybrid's on the slab, corrected to the named method on a cluster that is cut from it, and so isn't independent of that hybrid's."], "members": [{"member": "CF₃", "note": "Its own record lists a doubt.", "r²SCAN+rVV10": 2.53, "HSE06-D3(BJ)": 2.73, "rev-vdW-DF2": 2.38, "RPBE": 2.87, "ωB97M-V on a cluster": 2.65}, {"member": "H", "note": "Its own record lists a doubt.", "r²SCAN+rVV10": 2.28, "CCSD(T) on a cluster": 2.84, "HSE06-D3(BJ)": 2.58, "rev-vdW-DF2": 1.93, "RPBE": 2.11, "ωB97M-V on a cluster": 2.65}], "agreement": {"margin": 0.03, "all methods but RPBE and ωB97M-V on a cluster and CCSD(T) on a cluster": {"on_each_member's_sign": {"agree": 2, "disagree": 0}, "on_each_pair's_order": {"agree": 1, "disagree": 0}}, "all methods": {"on_each_member's_sign": {"agree": 2, "disagree": 0}, "on_each_pair's_order": {"agree": 0, "disagree": 0, "too_close_to_tell": 1}}, "HSE06-D3(BJ) against r²SCAN+rVV10": {"on_each_member's_sign": {"agree": 2, "disagree": 0}, "on_each_pair's_order": {"agree": 1, "disagree": 0}, "mean_difference": 0.25, "mean_absolute_difference_as_percent_of_the_mean_size": 10.4, "mean_absolute_difference_in_changes_between_members_as_percent_of_their_mean_size": 40.0}, "rev-vdW-DF2 against r²SCAN+rVV10": {"on_each_member's_sign": {"agree": 2, "disagree": 0}, "on_each_pair's_order": {"agree": 1, "disagree": 0}, "mean_difference": -0.25, "mean_absolute_difference_as_percent_of_the_mean_size": 10.4, "mean_absolute_difference_in_changes_between_members_as_percent_of_their_mean_size": 80.0}, "RPBE against r²SCAN+rVV10": {"on_each_member's_sign": {"agree": 2, "disagree": 0}, "on_each_pair's_order": {"agree": 1, "disagree": 0}, "mean_difference": 0.085, "mean_absolute_difference_as_percent_of_the_mean_size": 10.6, "mean_absolute_difference_in_changes_between_members_as_percent_of_their_mean_size": 204.0}, "ωB97M-V on a cluster against r²SCAN+rVV10": {"on_each_member's_sign": {"agree": 2, "disagree": 0}, "on_each_pair's_order": {"agree": 0, "disagree": 0, "too_close_to_tell": 1}, "mean_difference": 0.245, "mean_absolute_difference_as_percent_of_the_mean_size": 10.2, "mean_absolute_difference_in_changes_between_members_as_percent_of_their_mean_size": 100.0}}}, {"quantity": "the adsorption energy, in eV", "methods_and_checks": ["Plane-wave PAW DFT on slabs in VASP 6.6.1, with no zero-point terms. A learned potential proposed the structures, r²SCAN+rVV10 converged them, and any other method is a single point on those. For five abstractions of H from silanes and germane by H or Br atoms in the gas, whose measured activation energies are 0.03 to 0.22 eV, r²SCAN+rVV10 and HSE06-D3(BJ) gave no barrier, and CCSD(T) on r²SCAN+rVV10's paths was 67% too low, so all missed our mark. The highest step of one atom's removal didn't predict the measured activation energies of eight whole etches of Si and SiO₂, and missed our mark. Three of those, all by halogens or their atoms, had a stage for which no path to a stable product was found, and the other five were off by 0.8 eV on average (about 80%). These checks, and any counts of repeated searches, are from calculations in our DFT code, another code. The quickest 26 of 28 steps that were searched afresh in both codes had the same sort of outcome, though in one a search found only a part of the path. Their r²SCAN+rVV10 barriers and other energies differed by a mean 0.018 eV (under 2%), and by at most 0.05 eV but for two reaction energies (0.13 and 0.28 eV), whose searches probably found different products. The other 2 weren't compared. RPBE has no dispersion term, so can put a state that dispersion binds, as it does a large adsorbed molecule, far too high. The methods' agreement is therefore also counted without it. A value “on a cluster” is a hybrid's on the slab, corrected to the named method on a cluster that is cut from it, and so isn't independent of that hybrid's."], "members": [{"member": "CF₃", "note": "Its own record lists a doubt.", "r²SCAN+rVV10": -0.34, "HSE06-D3(BJ)": -0.22, "rev-vdW-DF2": -0.25, "RPBE": 0.35, "ωB97M-V on a cluster": -0.22}, {"member": "H", "note": "Its own record lists a doubt.", "r²SCAN+rVV10": -0.11, "CCSD(T) on a cluster": -0.04, "HSE06-D3(BJ)": -0.05, "rev-vdW-DF2": -0.11, "RPBE": 0.11, "ωB97M-V on a cluster": -0.03}], "agreement": {"margin": 0.03, "all methods but RPBE and ωB97M-V on a cluster and CCSD(T) on a cluster": {"on_each_member's_sign": {"agree": 2, "disagree": 0}, "on_each_pair's_order": {"agree": 1, "disagree": 0}}, "all methods": {"on_each_member's_sign": {"agree": 0, "disagree": 2}, "on_each_pair's_order": {"agree": 0, "disagree": 1}}, "HSE06-D3(BJ) against r²SCAN+rVV10": {"on_each_member's_sign": {"agree": 2, "disagree": 0}, "on_each_pair's_order": {"agree": 1, "disagree": 0}, "mean_difference": 0.09, "mean_absolute_difference_as_percent_of_the_mean_size": 40.0, "mean_absolute_difference_in_changes_between_members_as_percent_of_their_mean_size": 26.1}, "rev-vdW-DF2 against r²SCAN+rVV10": {"on_each_member's_sign": {"agree": 2, "disagree": 0}, "on_each_pair's_order": {"agree": 1, "disagree": 0}, "mean_difference": 0.045, "mean_absolute_difference_as_percent_of_the_mean_size": 20.0, "mean_absolute_difference_in_changes_between_members_as_percent_of_their_mean_size": 39.1}, "RPBE against r²SCAN+rVV10": {"on_each_member's_sign": {"agree": 0, "disagree": 2}, "on_each_pair's_order": {"agree": 0, "disagree": 1}, "mean_difference": 0.455, "mean_absolute_difference_as_percent_of_the_mean_size": 202.2, "mean_absolute_difference_in_changes_between_members_as_percent_of_their_mean_size": 204.3}, "ωB97M-V on a cluster against r²SCAN+rVV10": {"on_each_member's_sign": {"agree": 1, "disagree": 0, "too_close_to_tell": 1}, "on_each_pair's_order": {"agree": 1, "disagree": 0}, "mean_difference": 0.1, "mean_absolute_difference_as_percent_of_the_mean_size": 44.4, "mean_absolute_difference_in_changes_between_members_as_percent_of_their_mean_size": 17.4}}}, {"quantity": "the reaction energy, in eV", "methods_and_checks": ["Plane-wave PAW DFT on slabs in VASP 6.6.1, with no zero-point terms. A learned potential proposed the structures, r²SCAN+rVV10 converged them, and any other method is a single point on those. For five abstractions of H from silanes and germane by H or Br atoms in the gas, whose measured activation energies are 0.03 to 0.22 eV, r²SCAN+rVV10 and HSE06-D3(BJ) gave no barrier, and CCSD(T) on r²SCAN+rVV10's paths was 67% too low, so all missed our mark. The highest step of one atom's removal didn't predict the measured activation energies of eight whole etches of Si and SiO₂, and missed our mark. Three of those, all by halogens or their atoms, had a stage for which no path to a stable product was found, and the other five were off by 0.8 eV on average (about 80%). These checks, and any counts of repeated searches, are from calculations in our DFT code, another code. The quickest 26 of 28 steps that were searched afresh in both codes had the same sort of outcome, though in one a search found only a part of the path. Their r²SCAN+rVV10 barriers and other energies differed by a mean 0.018 eV (under 2%), and by at most 0.05 eV but for two reaction energies (0.13 and 0.28 eV), whose searches probably found different products. The other 2 weren't compared. RPBE has no dispersion term, so can put a state that dispersion binds, as it does a large adsorbed molecule, far too high. The methods' agreement is therefore also counted without it. A value “on a cluster” is a hybrid's on the slab, corrected to the named method on a cluster that is cut from it, and so isn't independent of that hybrid's."], "members": [{"member": "CF₃", "note": "Its own record lists a doubt. It's to the lowest product found, which is at another bond or site than the path. The path's own is +2.47 eV in r²SCAN+rVV10.", "r²SCAN+rVV10": 2.39, "HSE06-D3(BJ)": 2.36, "rev-vdW-DF2": 2.22, "RPBE": 2.15}, {"member": "H", "note": "Its own record lists a doubt.", "r²SCAN+rVV10": 1.84, "CCSD(T) on a cluster": 2.06, "HSE06-D3(BJ)": 1.95, "rev-vdW-DF2": 1.71, "RPBE": 1.6, "ωB97M-V on a cluster": 1.97}], "agreement": {"margin": 0.03, "all methods but RPBE and CCSD(T) on a cluster and ωB97M-V on a cluster": {"on_each_member's_sign": {"agree": 2, "disagree": 0}, "on_each_pair's_order": {"agree": 1, "disagree": 0}}, "all methods": {"on_each_member's_sign": {"agree": 2, "disagree": 0}, "on_each_pair's_order": {"agree": 1, "disagree": 0}}, "HSE06-D3(BJ) against r²SCAN+rVV10": {"on_each_member's_sign": {"agree": 2, "disagree": 0}, "on_each_pair's_order": {"agree": 1, "disagree": 0}, "mean_difference": 0.04, "mean_absolute_difference_as_percent_of_the_mean_size": 3.3, "mean_absolute_difference_in_changes_between_members_as_percent_of_their_mean_size": 25.5}, "rev-vdW-DF2 against r²SCAN+rVV10": {"on_each_member's_sign": {"agree": 2, "disagree": 0}, "on_each_pair's_order": {"agree": 1, "disagree": 0}, "mean_difference": -0.15, "mean_absolute_difference_as_percent_of_the_mean_size": 7.1, "mean_absolute_difference_in_changes_between_members_as_percent_of_their_mean_size": 7.3}, "RPBE against r²SCAN+rVV10": {"on_each_member's_sign": {"agree": 2, "disagree": 0}, "on_each_pair's_order": {"agree": 1, "disagree": 0}, "mean_difference": -0.24, "mean_absolute_difference_as_percent_of_the_mean_size": 11.3, "mean_absolute_difference_in_changes_between_members_as_percent_of_their_mean_size": 0.0}}}]}